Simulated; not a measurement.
{"formula": "Ca2Pd2Zn", "space_group": "Immm", "property": "relaxed structure and formation energy", "method": {"name": "r²SCAN", "program": "dft", "known_error": "On alloys and other crystals with few anions or none in our tests, it missed measured formation enthalpies by 0.05 eV per atom and volumes by 1.5% on average. Its competing phases and elements may have used any of our builds. Put on one zero, their energies agreed within 0.13 meV per atom in nine of ten, but about one magnetic run in fifty ended in another state."}, "notes": ["A learned potential took the relaxation's first steps, and DFT finished it. No distortion of lower symmetry was looked for, except any that an order of spins or orbitals brings, so the crystal may be unstable against one.", "The hull is built from a list of measured and predicted phases of these elements, in the same method. Most of those were relaxed by a learned potential and then loosely by DFT, which in a few left the potential's cell as it was.", "In our tests the cohesive energies of 22 transition metals missed by 0.4 eV per atom on average, and a compound carries its elements' errors in proportion.", "The states at the Fermi level are averaged over about 0.1 eV.", "The formation energy is relative to fcc Ca, fcc Pd (ferromagnetic in r²SCAN, unlike the real metal; the moments lower that metal by about 10 meV per Pd atom) and hcp Zn.", "Our list of phases has no other structure of this formula, so none was compared."], "structure": {"cell": {"a": 4.236, "b": 5.737, "c": 8.727}, "sites": [["Ca", "4i", 0, 0, 0.3015], ["Pd", "4g", 0, 0.2557, 0], ["Zn", "2b", 0, 0.5, 0.5]], "relaxed_in": "r²SCAN", "before_relaxation": {"source": "a calculated one, made by putting other elements into a structure from the Materials Project or the Crystallography Open Database and relaxing it with the learned potential PET-OMat", "space_group": "Immm", "cell": {"a": 4.284, "b": 5.753, "c": 8.892}, "sites": [["Ca", "4i", 0, 0, 0.3017], ["Pd", "4g", 0, 0.2568, 0], ["Zn", "2b", 0, 0.5, 0.5]]}}, "values": {"formation_energy_eV_per_atom": -0.701, "energy_above_hull_meV_per_atom": 0, "cohesive_energy_eV_per_atom": 3.47, "band_gap_eV": 0.0, "states_at_fermi_level_per_eV_per_atom": 0.4, "unenhanced_sommerfeld_coefficient_mJ_per_K2_per_mol_of_atoms": 0.95, "density_g_per_cm3": 5.61, "volume_Å3_per_atom": 21.21, "magnetic_order": "none", "dimensions_of_bonding": 3, "is_polar": false, "nearest_neighbours_Å": {"Pd–Zn": 2.58, "Ca–Pd": 3.01}, "neighbours": {"Ca": "6 Pd (2 at 3.01 and 4 at 3.07 Å), 4 Zn (2 at 3.35 and 2 at 3.38 Å) and 5 Ca (1 at 3.46 and 4 at 3.68 Å)", "Pd": "2 Zn at 2.58 Å, 2 Pd at 2.80 and 2.93 Å and 6 Ca (2 at 3.01 and 4 at 3.07 Å)", "Zn": "4 Pd at 2.58 Å and 8 Ca (4 at 3.35 and 4 at 3.38 Å) [distorted icosahedron]"}, "lowest_mixture_of_other_formulas": [{"formula": "Ca3Pd3Zn", "space_group": "Cmcm", "share_of_atoms": 0.7, "formation_energy_eV_per_atom": -0.69, "structure_is_from": "Alexandria"}, {"formula": "CaPdZn", "space_group": "Pnma", "share_of_atoms": 0.3, "formation_energy_eV_per_atom": -0.642, "structure_is_from": "the Materials Project"}], "energy_above_that_mixture_meV_per_atom": -26}, "notes_on_the_results": {"notes": ["The relaxed crystal is itself among the listed phases, one built by analogy with a form of Ca₂MgPd₂.", "No lower state came from starting with parallel spins."]}, "run_times": {"relaxation_and_ground_state": ["The learned potential PET-MAD, first guess at the structure, which DFT may not use (5 atoms): 8 s on 4 vCPUs (AMD EPYC).", "r²SCAN single point, 5 runs (5 atoms): from 6 s (288 k-points, light settings) to 14 s (864 k-points) on 4 vCPUs, summing to 48 s.", "r²SCAN relaxation (5 atoms, 432 k-points, 5 steps): 13 s on 4 vCPUs (Intel Xeon).", "r²SCAN single point with band energies (5 atoms, 576 k-points, bands at 322 k-points): 18 s on 4 vCPUs (AMD EPYC).", "Together these used 5.8 vCPU-minutes."]}}